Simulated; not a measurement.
{"formula": "K2FeNpO6", "space_group": "Fm-3m", "property": "Bader charges", "method": {"name": "r²SCAN+U (U = 2.5 eV on Fe and 1 eV on Np), with Bader's analysis of the density", "program": "our DFT code", "known_error": "In our tests on over 100 crystals, our DFT code's and VASP's mean charges of an element differed by 0.01 e in the median, and by about 0.3 e at most, in perchlorates, where our DFT code's match a calculation with all the electrons."}, "notes": ["A Bader charge is not an oxidation state: in a salt it's usually smaller, and in an alloy it also counts how the atoms share the space.", "Our own script averages the atoms' charges, and gives any maximum of the density on a bond between two like atoms of a non-metal or metalloid to those atoms.", "The values leave out spin–orbit coupling.", "The remaining notes are on the crystal's structure and ground state.", "In our tests on oxides, the gap in r²SCAN with a U missed measured ones by 0.5 eV on average, and was about as often too wide as too narrow.", "With spin–orbit coupling a gap in r²SCAN+U is usually too narrow, so it needn't be nearer the real one than the gap without.", "r²SCAN+U can choose the wrong magnetic order, or give one to a crystal that really has none."], "values": {"mean_charges_e": {"K": 0.85, "Fe": 1.96, "Np": 2.91, "O": -1.09}, "mean_basin_volumes_Å3": {"K": 16.2, "Fe": 7.7, "Np": 13.0, "O": 13.3}}, "structure": {"cell": {"a": 8.103}, "sites": [["K", "8c", 0.25, 0.25, 0.25], ["Fe", "4a", 0, 0, 0], ["Np", "4b", 0.5, 0.5, 0.5], ["O", "24e", 0.2507, 0, 0]], "relaxed_in": "r²SCAN+U (U = 2.5 eV on Fe and 1 eV on Np)", "starting_structure": "a calculated one from the Alexandria database"}, "ground_state": {"method": "r²SCAN+U", "program": "our DFT code", "energy_above_hull_meV_per_atom": 70, "magnetic_order": "antiferromagnetic"}, "run_times": {"this_property": ["Our DFT code, r²SCAN+U single point with Bader charges (20 atoms, 216 k-points, spin-polarised): 22 s on 16 vCPUs (AMD EPYC)."]}}